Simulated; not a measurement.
{"formula": "SrMgF4", "space_group": "P2_1", "property": "an insulator's optical gap, which is its quasiparticle gap less the exciton's binding", "method": {"name": "G₀W₀ with the Bethe–Salpeter equation, starting from the crystal as relaxed in r²SCAN", "program": "dft", "as_run": ["Optical gap by G₀W₀ and the Bethe–Salpeter equation, in the DFT code, from r²SCAN's states on its structure from r²SCAN. Spin–orbit coupling, phonons and the ions' screening are left out."], "by_quantity": ["optical gap: G₀W₀ and the Bethe–Salpeter equation, for the lowest exciton, which may be dark or indirect"], "in_general": "The lowest singlet exciton's binding energy is taken off G₀W₀'s gap from r²SCAN, which copper can make 1 eV too low. Spin–orbit coupling, phonons and the ions' screening are left out. The result missed 45 measured optical gaps above 3 eV by 0.4 eV on average, against HSE06's 0.8. It was 0.3 eV too high in d⁰ and f⁰ oxides under 5 eV, probably partly because our basis is incomplete, and averaged 0.3 too low above 5 eV. The DFT code calculates the quasiparticle levels and solves the equation. Our own scripts extrapolate both in k-points and basis, subtract the binding from the gap, and use the Wannier–Mott formula for an exciton that is too wide.", "caveats": ["In our tests on seven fluorides this method lay 0.2 to 1.0 eV under the measured optical gap in six, and 1.4 eV over it in K₂SiF₆.", "No parameter was fitted to measurement, but r²SCAN is G₀W₀'s usual start here because it came nearest to measured gaps in tests, which may have included this crystal."]}, "notes": ["Optical gap by G₀W₀ and the Bethe–Salpeter equation, in the DFT code, from r²SCAN's states on its structure from r²SCAN. Spin–orbit coupling, phonons and the ions' screening are left out.", "In our tests on seven fluorides this method lay 0.2 to 1.0 eV under the measured optical gap in six, and 1.4 eV over it in K₂SiF₆."], "caution": "Some of these results are doubtful; see the notes after them.", "values": {"optical_gap_by_G₀W₀_and_the_Bethe–Salpeter_equation_in_eV": 10.32, "energy_of_the_lowest_direct_exciton_by_G₀W₀_and_the_Bethe–Salpeter_equation_in_eV": 10.32, "excess_of_the_least_direct_gap_over_the_band_gap_by_G₀W₀_before_the_exciton_in_eV": 0, "binding_energy_of_the_exciton_that_the_optical_gap_counts_in_eV": 1.26, "band_gap_by_G₀W₀_before_the_exciton_in_eV": 11.58, "is_found_to_have_a_dark_or_weak_lowest_exciton_with_no_bright_line_within_0.4_eV_(counted_as_no_if_its_brightness_isn't_calculated)": false}, "structure": {"cell": {"a": 7.473, "b": 16.888, "c": 7.801, "beta": 105}, "sites": [["Sr", "2a", 0.1576, 0, 0.1632], ["Sr", "2a", 0.1521, 0.67, 0.6604], ["Sr", "2a", 0.1681, 0.3349, 0.6652], ["Sr", "2a", 0.1821, 0.6799, 0.1679], ["Sr", "2a", 0.2151, 0.0187, 0.683], ["Sr", "2a", 0.2318, 0.3542, 0.1828], ["Mg", "2a", 0.3263, 0.8596, 0.4563], ["Mg", "2a", 0.3262, 0.8571, 0.9559], ["Mg", "2a", 0.3319, 0.1936, 0.9598], ["Mg", "2a", 0.3387, 0.1927, 0.4557], ["Mg", "2a", 0.3383, 0.5245, 0.4621], ["Mg", "2a", 0.3428, 0.5251, 0.9584], ["F", "2a", 0.0892, 0.9198, 0.8712], ["F", "2a", 0.0958, 0.5839, 0.3864], ["F", "2a", 0.0984, 0.9248, 0.4287], ["F", "2a", 0.1006, 0.2591, 0.9276], ["F", "2a", 0.113, 0.2598, 0.3744], ["F", "2a", 0.1118, 0.5888, 0.9134], ["F", "2a", 0.16, 0.7656, 0.4276], ["F", "2a", 0.171, 0.1002, 0.4007], ["F", "2a", 0.172, 0.4334, 0.9029], ["F", "2a", 0.177, 0.0989, 0.9388], ["F", "2a", 0.2124, 0.4256, 0.446], ["F", "2a", 0.2091, 0.756, 0.9098], ["F", "2a", 0.275, 0.1906, 0.6921], ["F", "2a", 0.2763, 0.859, 0.1942], ["F", "2a", 0.3372, 0.5467, 0.7099], ["F", "2a", 0.3495, 0.507, 0.2118], ["F", "2a", 0.3821, 0.8705, 0.7192], ["F", "2a", 0.3841, 0.2072, 0.2193], ["F", "2a", 0.4206, 0.9723, 0.4557], ["F", "2a", 0.4237, 0.9681, 0.0051], ["F", "2a", 0.4312, 0.3054, 0.9497], ["F", "2a", 0.4344, 0.634, 0.4464], ["F", "2a", 0.4515, 0.2982, 0.5249], ["F", "2a", 0.4521, 0.63, 0.0381]], "relaxed_in": "r²SCAN", "starting_structure": "a measured one from the Crystallography Open Database"}, "notes_on_the_results": {"notes": ["Band gap by G₀W₀: 11.58 eV, direct, at Γ. Other k-points, in another valley or along a flat band, lie so near an edge in energy that whether the gap is direct is too close to tell. Taken at face value, the valence band is 0.02 eV lower at the zone-boundary point k = (0, 0, 0.5) than at Γ. Here k is in the reciprocal axes of the conventional cell.", "On r²SCAN's bands, all moved by one shift, the equation binds the lowest singlet exciton by 1.31 eV below the least direct gap, with an electronic permittivity of 1.98 in the random-phase approximation, after numerical corrections to the 1.32 and 1.26 eV that meshes of 6 and 12 k-points give. On G₀W₀'s own levels, by a run on a coarse mesh, that becomes 1.26 eV.", "Whether the lowest singlet is bright is not settled, since a finer mesh or more bands may change the order of the lowest levels.", "Optical gap: 10.32 eV, with a numerical error of about 0.17 eV."], "on_the_method": {"uncertainty_of_the_calculation": {"optical gap": "0.17 eV"}}}, "run_times": {"this_calculation": ["G₀W₀@r²SCAN quasiparticle energies with their ground state, 4 runs (72 atoms): from 1.7 min (3 k-points, 2,447 bands, 100 eV screening cutoff) to 30 min (2 k-points, 9,340 bands, 260 eV screening cutoff) on 60 vCPUs, summing to 41 min.", "G₀W₀@r²SCAN quasiparticle energies with their ground state, 2 runs (72 atoms, 2 k-points): 50 s (2,447 bands, 100 eV screening cutoff) and 87 s (2,611 bands, 105 eV screening cutoff) on 16 vCPUs (AMD EPYC).", "r²SCAN single point with band energies, 3 runs (72 atoms): from 26 s (12 k-points, bands at 3 k-points) to 5.0 min (48 k-points, bands at 53 k-points) on 16 vCPUs, summing to 6.9 min.", "r²SCAN DFPT permittivity and Born charges with their ground state (72 atoms, 20 k-points): 32 min on 16 vCPUs (Intel Xeon).", "BSE@r²SCAN singlet and triplet excitons with their ground state and RPA screening, 2 runs (72 atoms, 6 k-points, 117 valence and 8 conduction bands, 764 empty bands in the screening, 50 eV screening cutoff): 6.8 to 7.8 min each on 16 vCPUs (AMD EPYC).", "BSE@r²SCAN singlet and triplet excitons with their ground state and RPA screening, 2 runs (72 atoms): 10 min (12 k-points, 117 valence and 8 conduction bands, 764 empty bands in the screening, 50 eV screening cutoff) and 22 min (6 k-points, 144 valence and 26 conduction bands, 2,492 empty bands in the screening, 110 eV screening cutoff) on 32 vCPUs (AMD EPYC).", "BSE@G₀W₀@r²SCAN singlet exciton with its quasiparticle energies and ground state (72 atoms, 6 k-points, 117 valence and 8 conduction bands, 2,159 empty bands in the screening, 100 eV screening cutoff): 94 min on 32 vCPUs (Intel Xeon).", "Together these used 124 vCPU-hours."]}}